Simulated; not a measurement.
{"series": "Core levels after adsorption of the methylaluminium chlorides on bare NiSi(010), in the setting Pnma, whose b is the shortest axis", "what_changes": "the number of Cl", "about": "These values are gathered from the members' own records, and the series may have further members that aren't given here. A pair of members is compared in the methods that have both. The methods disagree on it if two put it in opposite orders, each by more than any stated margin, and it's otherwise too close to tell if one is within that margin. Signs are counted likewise. A percentage is null where the mean size is within the margin. Agreement between methods doesn't show that they're right.", "quantities": [{"quantity": "Al 2p3/2 binding energy from the Fermi level, in eV", "methods_and_checks": ["Plane-wave PAW DFT in VASP 6.6.1, as the difference of total energies with and without a core hole, corrected on a surface for the hole's periodic images. Each functional takes the same structure, which r²SCAN+rVV10 in our DFT code relaxed, mostly from a learned potential's proposal. Each element's binding energies are tied to one measured line, so the functionals' agreement on their size shows little, and it's their changes between members that test them. The runs have a frozen core, and on our test molecules r²SCAN's 2p shifts of Al, Si, P and S were on average 6 to 7% larger than all-electron PySCF's, by up to 0.6 eV, and some metals' were off by as large a share or more. A small shift whose initial- and final-state parts nearly cancel can be off by a larger one. A member with unlike atoms of an element gives the sort that its note names. Unless the quantity names an element, that atom can be of another element from one member to the next, as the one that binds comes first. Outside metals each face has its own zero, its vacuum level, so a change of binding energy between faces includes that of their potentials, and spectra wouldn't show it as it stands. Members can differ in their site and coverage, and their own records have the known errors."], "members": [{"member": "AlMe3", "note": "2p3/2 of Al in AlMe3, bonded to 3 C, and to 2 Ni of the surface; its sort is unchecked against measurements", "r²SCAN": 72.9, "RPBE": 72.92, "PBEsol": 72.86}, {"member": "AlMe2Cl", "note": "2p3/2 of Al in AlMe2Cl, bonded to 2 C and Cl, and to 2 Ni of the surface; its sort is unchecked against measurements", "r²SCAN": 73.2, "RPBE": 73.2, "PBEsol": 73.16}, {"member": "AlMeCl2", "note": "2p3/2 of Al in AlMeCl2, bonded to C and 2 Cl, and to Si of the surface; its sort is unchecked against measurements", "r²SCAN": 73.53, "RPBE": 73.51, "PBEsol": 73.45}, {"member": "AlCl3", "note": "2p3/2 of Al in AlCl3, bonded to 3 Cl, and to Si of the surface; its sort is unchecked against measurements", "r²SCAN": 74.15, "RPBE": 74.07, "PBEsol": 73.99}], "agreement": {"margin": 0.1, "all methods": {"on_each_member's_sign": {"agree": 4, "disagree": 0}, "on_each_pair's_order": {"agree": 6, "disagree": 0}}, "RPBE against r²SCAN": {"on_each_member's_sign": {"agree": 4, "disagree": 0}, "on_each_pair's_order": {"agree": 6, "disagree": 0}, "mean_difference": -0.02, "mean_absolute_difference_as_percent_of_the_mean_size": 0.0, "mean_absolute_difference_in_changes_between_members_as_percent_of_their_mean_size": 7.8}, "PBEsol against r²SCAN": {"on_each_member's_sign": {"agree": 4, "disagree": 0}, "on_each_pair's_order": {"agree": 6, "disagree": 0}, "mean_difference": -0.08, "mean_absolute_difference_as_percent_of_the_mean_size": 0.1, "mean_absolute_difference_in_changes_between_members_as_percent_of_their_mean_size": 9.8}}}, {"quantity": "shift of the named atom's line from the free molecule's, in eV", "methods_and_checks": ["Plane-wave PAW DFT in VASP 6.6.1, as the difference of total energies with and without a core hole, corrected on a surface for the hole's periodic images. Each functional takes the same structure, which r²SCAN+rVV10 in our DFT code relaxed, mostly from a learned potential's proposal. Each element's binding energies are tied to one measured line, so the functionals' agreement on their size shows little, and it's their changes between members that test them. The runs have a frozen core, and on our test molecules r²SCAN's 2p shifts of Al, Si, P and S were on average 6 to 7% larger than all-electron PySCF's, by up to 0.6 eV, and some metals' were off by as large a share or more. A small shift whose initial- and final-state parts nearly cancel can be off by a larger one. A member with unlike atoms of an element gives the sort that its note names. Unless the quantity names an element, that atom can be of another element from one member to the next, as the one that binds comes first. Outside metals each face has its own zero, its vacuum level, so a change of binding energy between faces includes that of their potentials, and spectra wouldn't show it as it stands. Members can differ in their site and coverage, and their own records have the known errors."], "members": [{"member": "AlMe3", "note": "2p3/2 of Al in AlMe3, bonded to 3 C, and to 2 Ni of the surface; counted from free AlMe3's Al bonded to 3 C; its sort is unchecked against measurements", "r²SCAN": -1.73, "RPBE": -1.83, "PBEsol": -1.73}, {"member": "AlMe2Cl", "note": "2p3/2 of Al in AlMe2Cl, bonded to 2 C and Cl, and to 2 Ni of the surface; counted from free AlMe2Cl's Al bonded to 2 C and Cl; its sort is unchecked against measurements", "r²SCAN": -2.54, "RPBE": -2.59, "PBEsol": -2.48}, {"member": "AlMeCl2", "note": "2p3/2 of Al in AlMeCl2, bonded to C and 2 Cl, and to Si of the surface; counted from free AlMeCl2's Al bonded to C and 2 Cl; its sort is unchecked against measurements", "r²SCAN": -3.29, "RPBE": -3.31, "PBEsol": -3.2}, {"member": "AlCl3", "note": "2p3/2 of Al in AlCl3, bonded to 3 Cl, and to Si of the surface; counted from free AlCl3's Al bonded to 3 Cl; its sort is unchecked against measurements", "r²SCAN": -3.77, "RPBE": -3.79, "PBEsol": -3.68}], "agreement": {"margin": 0.1, "all methods": {"on_each_member's_sign": {"agree": 4, "disagree": 0}, "on_each_pair's_order": {"agree": 6, "disagree": 0}}, "RPBE against r²SCAN": {"on_each_member's_sign": {"agree": 4, "disagree": 0}, "on_each_pair's_order": {"agree": 6, "disagree": 0}, "mean_difference": -0.0475, "mean_absolute_difference_as_percent_of_the_mean_size": 1.7, "mean_absolute_difference_in_changes_between_members_as_percent_of_their_mean_size": 3.9}, "PBEsol against r²SCAN": {"on_each_member's_sign": {"agree": 4, "disagree": 0}, "on_each_pair's_order": {"agree": 6, "disagree": 0}, "mean_difference": 0.06, "mean_absolute_difference_as_percent_of_the_mean_size": 2.1, "mean_absolute_difference_in_changes_between_members_as_percent_of_their_mean_size": 4.4}}}, {"quantity": "C 1s binding energy from the Fermi level, in eV", "methods_and_checks": ["Plane-wave PAW DFT in VASP 6.6.1, as the difference of total energies with and without a core hole, corrected on a surface for the hole's periodic images. Each functional takes the same structure, which r²SCAN+rVV10 in our DFT code relaxed, mostly from a learned potential's proposal. Each element's binding energies are tied to one measured line, so the functionals' agreement on their size shows little, and it's their changes between members that test them. The runs have a frozen core, and on our test molecules r²SCAN's 2p shifts of Al, Si, P and S were on average 6 to 7% larger than all-electron PySCF's, by up to 0.6 eV, and some metals' were off by as large a share or more. A small shift whose initial- and final-state parts nearly cancel can be off by a larger one. A member with unlike atoms of an element gives the sort that its note names. Unless the quantity names an element, that atom can be of another element from one member to the next, as the one that binds comes first. Outside metals each face has its own zero, its vacuum level, so a change of binding energy between faces includes that of their potentials, and spectra wouldn't show it as it stands. Members can differ in their site and coverage, and their own records have the known errors."], "members": [{"member": "AlMe3", "note": "1s of C in AlMe3, bonded to 3 H and Al, and to Ni of the surface; the mean of 1 at 283.55 and 1 at 283.74 in r²SCAN; its sort is unchecked against measurements", "r²SCAN": 283.65, "RPBE": 283.71, "PBEsol": 283.77}, {"member": "AlMe2Cl", "note": "1s of C in AlMe2Cl, bonded to 3 H and Al, and to Ni of the surface; its sort is unchecked against measurements", "r²SCAN": 283.58, "RPBE": 283.64, "PBEsol": 283.68}, {"member": "AlMeCl2", "note": "1s of C in AlMeCl2, bonded to 3 H and Al; its own record has a doubt; its sort is unchecked against measurements", "r²SCAN": 283.54, "RPBE": 283.64, "PBEsol": 283.62}], "agreement": {"margin": 0.1, "all methods": {"on_each_member's_sign": {"agree": 3, "disagree": 0}, "on_each_pair's_order": {"agree": 0, "disagree": 0, "too_close_to_tell": 3}}, "RPBE against r²SCAN": {"on_each_member's_sign": {"agree": 3, "disagree": 0}, "on_each_pair's_order": {"agree": 0, "disagree": 0, "too_close_to_tell": 3}, "mean_difference": 0.0733, "mean_absolute_difference_as_percent_of_the_mean_size": 0.0, "mean_absolute_difference_in_changes_between_members_as_percent_of_their_mean_size": null}, "PBEsol against r²SCAN": {"on_each_member's_sign": {"agree": 3, "disagree": 0}, "on_each_pair's_order": {"agree": 1, "disagree": 0, "too_close_to_tell": 2}, "mean_difference": 0.1, "mean_absolute_difference_as_percent_of_the_mean_size": 0.0, "mean_absolute_difference_in_changes_between_members_as_percent_of_their_mean_size": null}}}, {"quantity": "shift from the substrate's own line, of a surface atom that the species has changed, in eV", "methods_and_checks": ["Plane-wave PAW DFT in VASP 6.6.1, as the difference of total energies with and without a core hole, corrected on a surface for the hole's periodic images. Each functional takes the same structure, which r²SCAN+rVV10 in our DFT code relaxed, mostly from a learned potential's proposal. Each element's binding energies are tied to one measured line, so the functionals' agreement on their size shows little, and it's their changes between members that test them. The runs have a frozen core, and on our test molecules r²SCAN's 2p shifts of Al, Si, P and S were on average 6 to 7% larger than all-electron PySCF's, by up to 0.6 eV, and some metals' were off by as large a share or more. A small shift whose initial- and final-state parts nearly cancel can be off by a larger one. A member with unlike atoms of an element gives the sort that its note names. Unless the quantity names an element, that atom can be of another element from one member to the next, as the one that binds comes first. Outside metals each face has its own zero, its vacuum level, so a change of binding energy between faces includes that of their potentials, and spectra wouldn't show it as it stands. Members can differ in their site and coverage, and their own records have the known errors."], "members": [{"member": "AlMe3", "note": "2p3/2 of surface Ni bonded to 5 Si, and to C and Al of the species; its sort is unchecked against measurements", "r²SCAN": -0.74, "RPBE": -0.71, "PBEsol": -0.69}, {"member": "AlMe2Cl", "note": "2p3/2 of surface Ni bonded to 4 Si, and to C and Al of the species; its sort is unchecked against measurements", "r²SCAN": -0.61, "RPBE": -0.6, "PBEsol": -0.58}, {"member": "AlMeCl2", "note": "2p3/2 of surface Ni bonded to 4 Si, and to Cl of the species; its sort is unchecked against measurements", "r²SCAN": -0.85, "RPBE": -0.83, "PBEsol": -0.82}, {"member": "AlCl3", "note": "2p3/2 of surface Ni bonded to 4 Si, and to Cl of the species; its sort is unchecked against measurements", "r²SCAN": -0.84, "RPBE": -0.83, "PBEsol": -0.81}], "agreement": {"margin": 0.1, "all methods": {"on_each_member's_sign": {"agree": 4, "disagree": 0}, "on_each_pair's_order": {"agree": 4, "disagree": 0, "too_close_to_tell": 2}}, "RPBE against r²SCAN": {"on_each_member's_sign": {"agree": 4, "disagree": 0}, "on_each_pair's_order": {"agree": 4, "disagree": 0, "too_close_to_tell": 2}, "mean_difference": 0.0175, "mean_absolute_difference_as_percent_of_the_mean_size": 2.3, "mean_absolute_difference_in_changes_between_members_as_percent_of_their_mean_size": 8.5}, "PBEsol against r²SCAN": {"on_each_member's_sign": {"agree": 4, "disagree": 0}, "on_each_pair's_order": {"agree": 4, "disagree": 0, "too_close_to_tell": 2}, "mean_difference": 0.035, "mean_absolute_difference_as_percent_of_the_mean_size": 4.6, "mean_absolute_difference_in_changes_between_members_as_percent_of_their_mean_size": 7.3}}}, {"quantity": "Cl 2p3/2 binding energy from the Fermi level, in eV", "methods_and_checks": ["Plane-wave PAW DFT in VASP 6.6.1, as the difference of total energies with and without a core hole, corrected on a surface for the hole's periodic images. Each functional takes the same structure, which r²SCAN+rVV10 in our DFT code relaxed, mostly from a learned potential's proposal. Each element's binding energies are tied to one measured line, so the functionals' agreement on their size shows little, and it's their changes between members that test them. The runs have a frozen core, and on our test molecules r²SCAN's 2p shifts of Al, Si, P and S were on average 6 to 7% larger than all-electron PySCF's, by up to 0.6 eV, and some metals' were off by as large a share or more. A small shift whose initial- and final-state parts nearly cancel can be off by a larger one. A member with unlike atoms of an element gives the sort that its note names. Unless the quantity names an element, that atom can be of another element from one member to the next, as the one that binds comes first. Outside metals each face has its own zero, its vacuum level, so a change of binding energy between faces includes that of their potentials, and spectra wouldn't show it as it stands. Members can differ in their site and coverage, and their own records have the known errors."], "members": [{"member": "AlMe2Cl", "note": "2p3/2 of Cl in AlMe2Cl, bonded to Al, and to Si of the surface; its sort is unchecked against measurements", "r²SCAN": 199.41, "RPBE": 199.38, "PBEsol": 199.41}, {"member": "AlMeCl2", "note": "2p3/2 of Cl in AlMeCl2, bonded to Al, and to Si of the surface; its sort is unchecked against measurements", "r²SCAN": 199.51, "RPBE": 199.47, "PBEsol": 199.48}, {"member": "AlCl3", "note": "2p3/2 of Cl in AlCl3, bonded to Al, and to Si of the surface; its sort is unchecked against measurements", "r²SCAN": 199.52, "RPBE": 199.47, "PBEsol": 199.49}], "agreement": {"margin": 0.1, "all methods": {"on_each_member's_sign": {"agree": 3, "disagree": 0}, "on_each_pair's_order": {"agree": 0, "disagree": 0, "too_close_to_tell": 3}}, "RPBE against r²SCAN": {"on_each_member's_sign": {"agree": 3, "disagree": 0}, "on_each_pair's_order": {"agree": 0, "disagree": 0, "too_close_to_tell": 3}, "mean_difference": -0.04, "mean_absolute_difference_as_percent_of_the_mean_size": 0.0, "mean_absolute_difference_in_changes_between_members_as_percent_of_their_mean_size": null}, "PBEsol against r²SCAN": {"on_each_member's_sign": {"agree": 3, "disagree": 0}, "on_each_pair's_order": {"agree": 0, "disagree": 0, "too_close_to_tell": 3}, "mean_difference": -0.02, "mean_absolute_difference_as_percent_of_the_mean_size": 0.0, "mean_absolute_difference_in_changes_between_members_as_percent_of_their_mean_size": null}}}]}